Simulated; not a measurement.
{"formula": "Ba2RhIr", "space_group": "R3m", "property": "magnetic moments under pressure", "method": {"name": "r²SCAN+rVV10, from cells of slightly less and more volume with the shape and atoms relaxed, at 0 K", "program": "dft", "known_error": "In our tests of r²SCAN on three strongly magnetic metals, the net moment's fall with pressure was within 12% of the measured one in two of them, but three times too small in YFe₂, and in 29 crystals whose d ln m/d ln V was 1 or more, another meta-GGA found no magnetic order in half, and typically differed by a factor of two in the rest."}, "notes": ["Its molecules, chains or layers are only weakly bound to one another, so the modulus, and any slope per GPa, is rough.", "The values leave out spin–orbit coupling.", "The remaining notes are on the crystal's structure and ground state.", "The magnetic orders were compared without spin–orbit coupling, which is strong on Rh, and can change which is lowest.", "r²SCAN+rVV10 can give a metal moments that are too large, or that the real one lacks, and can choose the wrong order."], "caution": "Some of these results are doubtful; see the notes after them.", "values": {"log_moment_slope_with_log_volume": -0.41, "hydrostatic_bulk_modulus_GPa": 17.4}, "structure": {"cell": {"a": 4.38, "c": 25.591}, "sites": [["Ba", "3a", 0, 0, 0], ["Ba", "3a", 0, 0, 0.1635], ["Rh", "3a", 0, 0, 0.4149], ["Ir", "3a", 0, 0, 0.7485]], "relaxed_in": "r²SCAN+rVV10", "starting_structure": "a calculated one from the Alexandria database"}, "ground_state": {"method": "r²SCAN+rVV10", "program": "dft", "energy_above_hull_meV_per_atom": 37, "magnetic_order": "ferromagnetic"}, "notes_on_the_results": {"notes": ["With 2% less and more volume (steps of 0.02 in ln V), and the shape and atoms relaxed, in the same magnetic order, the pressure changes by +0.37 and −0.32 GPa, which is a bulk modulus of 17.4 GPa. Each 1% of volume changes a by 0.11% and c by 0.77%.", "The integral of the spin density's size, which is 0.45 μB per atom, changes by +0.55% when squeezed and by −1.07% when stretched, so d ln m/d ln V is −0.41. The net moment changes by +0.014 and −0.022 μB per formula unit.", "Its elastic constants didn't settle whether the structure is mechanically stable, and these results are for it with its symmetry kept."]}, "run_times": {"this_property": ["r²SCAN+rVV10 relaxation in a fixed cell, 5 runs (4 atoms, 1,728 k-points, spin-polarised): from 31 s (1 step) to 79 s (3 steps) on 16 vCPUs (Intel Xeon), summing to 3.9 min."]}}